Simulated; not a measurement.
{"formula": "Sc4Pt2Cu", "space_group": "R-3m", "property": "electric field gradients and quadrupole couplings", "method": {"name": "r²SCAN", "program": "dft", "known_error": "These runs use's own PAW data, which differ from the ground state's."}, "notes": ["The gradients are for atoms at rest. Vzz is the tensor's principal value of largest size. A coupling is the size of eQVzz/h, for the isotope's tabulated quadrupole moment Q (Stone, IAEA, INDC(NDS)-0833, 2021). A site's number counts its element's sites in the structure's order.", "Spin–orbit coupling is left out, which can move the gradients at and beside Pt. In our tests it moved some heavy elements' by next to nothing, and Bi's in Bi₂Se₃ by over half.", "We haven't compared a gradient at Pt with measurement, so the known error doesn't cover it."], "caution": "Some of these results are doubtful; see the notes after them.", "structure": {"cell": {"a": 4.589, "c": 22.218}, "sites": [["Sc", "6c", 0, 0, 0.1269], ["Sc", "6c", 0, 0, 0.3776], ["Pt", "6c", 0, 0, 0.2518], ["Cu", "3a", 0, 0, 0]], "relaxed_in": "r²SCAN", "starting_structure": "a calculated one from the Alexandria database"}, "values": {"sites": {"Sc1": {"Vzz_1e21_V_per_m2": -2.86, "asymmetry": 0.0, "isotope": "45Sc", "quadrupole_coupling_size_MHz": 15.2, "highest_NQR_line_MHz": 3.26}, "Sc2": {"Vzz_1e21_V_per_m2": 2.87, "asymmetry": 0.0, "isotope": "45Sc", "quadrupole_coupling_size_MHz": 15.3, "highest_NQR_line_MHz": 3.28}, "Pt": {"Vzz_1e21_V_per_m2": 1.72, "asymmetry": 0.0, "Vzz_axis": "along c (towards a neighbouring Sc)"}, "Cu": {"Vzz_1e21_V_per_m2": 0.39, "asymmetry": 0.0, "isotope": "63Cu", "quadrupole_coupling_size_MHz": 2.06, "highest_NQR_line_MHz": 1.03}}}, "ground_state": {"method": "r²SCAN", "program": "dft", "energy_above_hull_meV_per_atom": 35, "magnetic_order": "none"}, "notes_on_the_results": {"notes": ["At Pt, a coarser mesh of k-points changes the gradient by 9%.", "By Löwdin's projections in the DFT code, Pt's d orbitals hold 8.99 electrons, and dxy + dx²−y² − (dxz + dyz)/2 − dz² is 0.00, with z along the axis of Vzz. These counts move charge from anions to cations, so they compare only between sites with like neighbours, and to about 0.03 electron. A positive imbalance makes Vzz more positive, but uneven p orbitals, which aren't counted, often outweigh it.", "The gradient at Pt is what is left of large parts that cancel.", "At Sc1, Sc2 and Cu, a coarser mesh of k-points may change the gradient by up to a quarter, or by 0.04 × 10²¹ V/m² where it is small."]}, "run_times": {"this_property": ["r²SCAN single point with electric field gradients (7 atoms, 2,916 k-points): 46 s on 4 vCPUs (Intel Xeon).", "r²SCAN single point with electric field gradients on a coarser k-mesh as a check (7 atoms, 1,372 k-points): 48 s on 4 vCPUs (Intel Xeon).", "r²SCAN single point (7 atoms, 864 k-points): 25 s on 4 vCPUs (AMD EPYC).", "Together these used 7.9 vCPU-minutes."]}}